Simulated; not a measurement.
{"formula": "Mn2GeS4", "space_group": "Pnma", "property": "refractive index and optical absorption", "method": {"name": "r²SCAN by independent particles, moved to HSE06's gap, without excitons, local fields, phonons or spin–orbit coupling", "program": "dft", "known_error": "We have no test on magnets, and in our tests on 54 other crystals with direct gaps over 1.2 eV, it missed the refractive index measured below the gap by 3% on average."}, "notes": ["In a magnet one shift for all transitions is crude, and those within an ion's own shell, which colour many such crystals, are missing.", "The onsets share the error of HSE06's gap. In our tests on eight chalcogenides of divalent manganese, HSE06 missed the measured gap by 0.3 eV on average, and was about 1 eV too narrow in the one oxide.", "The remaining notes are on the crystal's structure and ground state.", "r²SCAN can choose the wrong magnetic order, or give one to a crystal that really has none."], "caution": "The crystal's structure or ground state is in some doubt; see the notes after the results.", "structure": {"cell": {"a": 12.717, "b": 7.403, "c": 6.021}, "sites": [["Mn", "4a", 0, 0, 0], ["Mn", "4c", 0.2287, 0.25, 0.4933], ["Ge", "4c", 0.4105, 0.25, 0.9146], ["S", "4c", 0.0702, 0.25, 0.7426], ["S", "4c", 0.4073, 0.25, 0.2789], ["S", "8d", 0.1677, 0.5157, 0.2495]], "relaxed_in": "r²SCAN", "starting_structure": "a calculated one from the Materials Project"}, "values": {"refractive_index_at_long_wavelengths": 2.49, "electronic_permittivity": 6.21, "refractive_index_at_589_nm": 2.66, "refractive_index_at_589_nm_by_polarisation": {"along a": 2.61, "along b": 2.59, "along c": 2.77}, "birefringence_at_long_wavelengths": 0.142, "birefringence_at_589_nm": 0.184, "abbe_number": null, "onset_of_direct_absorption_at_1_per_μm_eV": 2.65, "onset_above_band_gap_eV": 0.48, "onset_of_direct_absorption_at_10_per_μm_eV": 3.31, "direct_absorption_at_589_nm_per_μm": 0, "efficiency_of_an_ideal_solar_cell_0.5_μm_thick_by_direct_absorption_percent": 8.6}, "ground_state": {"method": "r²SCAN", "program": "dft", "energy_above_hull_meV_per_atom": 0, "magnetic_order": "antiferromagnetic"}, "notes_on_the_results": {"notes": ["Every transition is moved up by 1.06 eV, which makes the least direct gap 2.20 eV, as in HSE06. The band gap in HSE06 is 2.16 eV, and without phonons nothing is absorbed between the two.", "The transition across r²SCAN's least direct gap, at Γ, is forbidden or nearly so: its Kane energy 2|p|²/m is under 0.01 eV. The first transition at that point whose mean Kane energy is 1 eV or more lies 1.79 eV higher.", "Direct absorption that is under 1 per μm, but can still matter in a thick piece, begins at the least direct gap of 2.20 eV.", "The polarisations' onsets lie close together: their spread, from where one reaches 1 per μm to where all do, is 0.07 eV.", "Up to 9 eV, the mean ε₂, smoothed, has a peak of 8.0 at 6.3 eV.", "The mean index rises by 0.1895 from 656 to 486 nm, for an Abbe number of 8.8, which doesn't count, since the crystal absorbs at or near those wavelengths.", "Sunlight (AM1.5G) offers 11.3 mA/cm² above the band gap of 2.16 eV, of which a film 500 nm thick on a mirror, with no reflection at its front, absorbs 5.1. With only the radiative loss of a perfect absorber with that gap, a film's efficiency would be 8.6%.", "The remaining notes are on the crystal's structure and ground state.", "Without a U, the gap in r²SCAN of a compound with moments on an open d shell can be several times too narrow."]}, "run_times": {"this_property": ["HSE06 single point with band energies (28 atoms, 18 k-points, bands at 7 k-points, spin-polarised): 86 s on 32 vCPUs (AMD EPYC).", "r²SCAN single point with independent-particle optics, 2 runs (28 atoms, 90 k-points, spin-polarised): 87 s (1 k-point for the optics, 79 empty bands) and 37 min (149 empty bands) on 16 vCPUs (AMD EPYC).", "Together these used 11 vCPU-hours."]}}